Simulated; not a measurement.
{"formula": "Sc3Rh4Ga", "space_group": "R-3m", "property": "relaxed structure and formation energy", "method": {"name": "r²SCAN", "program": "dft", "known_error": "On alloys and other crystals with few anions or none in our tests, it missed measured formation enthalpies by 0.05 eV per atom and volumes by 1.5% on average. Its competing phases and elements may have used one too. Put on one zero, their energies agreed within 0.13 meV per atom in nine of ten, but about one magnetic run in fifty ended in another state."}, "notes": ["A learned potential took the relaxation's first steps, and DFT finished it. No distortion of lower symmetry was looked for, except any that an order of spins or orbitals brings, so the crystal may be unstable against one.", "The hull is built from a list of measured and predicted phases of these elements, in the same method. Most of those were relaxed by a learned potential and then loosely by DFT, which in a few left the potential's cell as it was.", "In our tests the cohesive energies of 22 transition metals missed by 0.4 eV per atom on average, and a compound carries its elements' errors in proportion.", "The states at the Fermi level are averaged over about 0.1 eV.", "A label such as Sc1 counts that element's sites, in the structure's order.", "The formation energy is relative to hcp Sc (ferromagnetic in r²SCAN, unlike the real metal; the moments lower it by about 40 meV per atom), fcc Rh and α-Ga.", "Our list of phases has no other structure of this formula, so none was compared."], "values": {"formation_energy_eV_per_atom": -1.036, "energy_above_hull_meV_per_atom": 20, "cohesive_energy_eV_per_atom": 5.62, "band_gap_eV": 0.0, "states_at_fermi_level_per_eV_per_atom": 0.17, "unenhanced_sommerfeld_coefficient_mJ_per_K2_per_mol_of_atoms": 0.39, "density_g_per_cm3": 8.17, "volume_Å3_per_atom": 15.66, "magnetic_order": "none", "dimensions_of_bonding": 3, "is_polar": false, "nearest_neighbours_Å": {"Sc–Rh": 2.63, "Rh–Ga": 2.7}, "neighbours": {"Sc1": "8 Rh (2 at 2.73 and 6 at 2.74 Å) and 6 Sc at 3.21 Å", "Sc2": "8 Rh at 2.63 to 2.85 Å, 3 Ga at 3.10 Å and 3 Sc at 3.21 Å", "Rh1": "5 Sc (1 at 2.63, 3 at 2.70 and 1 at 2.73 Å), 3 Ga at 2.73 Å and 6 Rh (3 at 3.14 and 3 at 3.15 Å)", "Rh2": "1 Ga at 2.70 Å, 7 Sc (3 at 2.74, 3 at 2.75 and 1 at 2.85 Å) and 6 Rh (3 at 3.14 and 3 at 3.19 Å)", "Ga": "8 Rh (2 at 2.70 and 6 at 2.73 Å) and 6 Sc at 3.10 Å"}, "lowest_mixture_of_other_formulas": [{"formula": "ScRh", "space_group": "Pm-3m", "share_of_atoms": 0.5, "formation_energy_eV_per_atom": -1.075, "structure_is_from": "the Materials Project"}, {"formula": "ScRh2Ga", "space_group": "Fm-3m", "share_of_atoms": 0.5, "formation_energy_eV_per_atom": -1.038, "structure_is_from": "the Materials Project"}], "energy_above_that_mixture_meV_per_atom": 20}, "structure": {"cell": {"a": 4.458, "c": 21.832}, "sites": [["Sc", "3a", 0, 0, 0], ["Sc", "6c", 0, 0, 0.2456], ["Rh", "6c", 0, 0, 0.125], ["Rh", "6c", 0, 0, 0.3764], ["Ga", "3b", 0, 0, 0.5]], "relaxed_in": "r²SCAN", "before_relaxation": {"source": "a calculated one from the Alexandria database", "space_group": "R-3m", "cell": {"a": 4.486, "c": 22.027}, "sites": [["Sc", "3a", 0, 0, 0], ["Sc", "6c", 0, 0, 0.246], ["Rh", "6c", 0, 0, 0.1251], ["Rh", "6c", 0, 0, 0.3761], ["Ga", "3b", 0, 0, 0.5]]}}, "notes_on_the_results": {"notes": ["The relaxed crystal is itself among the listed phases, one from Alexandria.", "No lower state came from starting with parallel spins.", "It has no gap, as the valence and conduction bands overlap, by at least 0.35 eV."]}, "run_times": {"relaxation_and_ground_state": ["The learned potential PET-MAD, first guess at the structure, which DFT may not use (8 atoms): 13 s on 4 vCPUs (AMD EPYC).", "r²SCAN single point, 5 runs (8 atoms): from 7 s (256 k-points, light settings) to 14 s (256 k-points, spin-polarised, light settings) on 4 vCPUs (AMD EPYC), summing to 54 s.", "r²SCAN relaxation (8 atoms, 338 k-points, 5 steps): 18 s on 4 vCPUs (AMD EPYC).", "r²SCAN single point with band energies, 3 runs (8 atoms, 392 k-points): from 9 s (bands at 11 k-points) to 22 s (bands at 180 k-points) on 4 vCPUs (AMD EPYC), summing to 42 s.", "r²SCAN single point with band energies (8 atoms, 392 k-points, bands at 663 k-points): 16 s on 16 vCPUs (AMD EPYC).", "Together these used 13 vCPU-minutes."]}}